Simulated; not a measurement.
{"formula": "Ac2CdN2Br2", "space_group": "C2/m", "property": "orbital make-up of the electronic states", "method": {"name": "r²SCAN+rVV10, with Löwdin's projections of the states", "program": "our DFT code", "known_error": "In our tests on 61 crystals, our DFT code and VASP agreed within 0.05 eV on a centre and 1 point on a share nine times in ten, but another choice of orbitals often changes a share by 10 to 60% of itself, and typically moves a centre by 0.1 eV, or by 0.3 for an early metal's d and 0.7 for a metal's p."}, "notes": ["Our DFT code projects the states on free atoms' orbitals, made orthogonal by Löwdin's method, and our own script averages over energy, so counts and shares are approximate.", "A shell's centre is the mean energy of the middle 80% of its filled states, over all its element's atoms, and its marks are the means around their 10% and 90% points. Its count includes its share of the bonds, so a formally empty shell has one too.", "What a shell has below the lowest energy that is counted, as in the 2s bands of N, O and F, is left out, so its count can be short.", "In our tests against measurement (in arXiv:1505.05245 and arXiv:2007.11150), r²SCAN put the d states of Zn and Cd 1.6 to 3.2 eV too high.", "Energies are from the valence-band top, and states are counted down to −12 eV, or −17 for Cd 4d. A shell may have gaps between its marks, so its centre is a mean and needn't be a level. Weight in a distant band can pull a mark far out, and the centre too.", "The shares of the highest filled and the lowest empty state are means over any states that are degenerate with them. Those within 0.3 eV can differ, since a flatter band nearby can outweigh that state.", "The d shell of Ac is wide enough to take in part of the neighbours' states, so its weight in the filled states can be too high.", "The f shell of Ac is empty in the free atom, so its count is mixed in from other states, and its weight in the filled states depends much on the projection.", "r²SCAN puts the empty f levels of Ac too low, so their share of the lowest empty states can be too high.", "These states are calculated without spin–orbit coupling, which would split Br 4p.", "The remaining notes are on the crystal's structure and ground state.", "The gap in r²SCAN+rVV10 is typically 20 to 30% too narrow, by our tests."], "caution": "Some of these results are doubtful; see the notes after them.", "values": {"filled_shells": {"Cd 4d": {"electrons_per_atom": 9.9, "centre_eV": -7.5, "lower_mark_eV": -7.9, "upper_mark_eV": -7.1}, "Ac 6d": {"electrons_per_atom": 1.5, "centre_eV": -2.12, "lower_mark_eV": -7.6, "upper_mark_eV": -0.3}, "Ac 5f": {"electrons_per_atom": 0.5, "centre_eV": -1.85, "lower_mark_eV": -7.5, "upper_mark_eV": -0.2}, "N 2p": {"electrons_per_atom": 4.0, "centre_eV": -0.88, "lower_mark_eV": -2.9, "upper_mark_eV": -0.2}, "Br 4p": {"electrons_per_atom": 5.4, "centre_eV": -3.1, "lower_mark_eV": -4.0, "upper_mark_eV": -1.9}}, "shares_within_0.3_eV_of_the_valence_band_top_percent": {"N 2p": 68, "Ac 6d": 13, "Ac 5f": 5, "Br 4p": 5, "Cd 4d": 3, "the rest": 7}, "shares_within_0.3_eV_of_the_conduction_band_bottom_percent": {"Ac 6d": 32, "N 2p": 7, "Ac 5f": 6, "Br 4p": 2, "Cd 4d": 1, "the rest": 51}, "shares_of_the_highest_filled_state_percent": {"N 2p": 71, "Ac 6d": 13, "Ac 5f": 4, "Br 4p": 4, "Cd 4d": 3, "the rest": 5}, "shares_of_the_lowest_empty_state_percent": {"N 2p": 11, "Ac 5f": 4, "Cd 4d": 3, "Ac 6d": 1, "Br 4p": 1, "the rest": 80}}, "structure": {"cell": {"a": 12.157, "b": 4.095, "c": 8.272, "beta": 121.5}, "sites": [["Cd", "2a", 0, 0, 0], ["Ac", "4i", 0.1954, 0, 0.7738], ["N", "4i", 0.1871, 0, 0.0665], ["Br", "4i", 0.4191, 0, 0.6276]], "relaxed_in": "r²SCAN+rVV10", "starting_structure": "a calculated one from the Alexandria database"}, "ground_state": {"method": "r²SCAN+rVV10", "program": "our DFT code", "energy_above_hull_meV_per_atom": 12, "magnetic_order": "none"}, "notes_on_the_results": {"notes": ["The rest of the states lies in shells that aren't named, such as most elements' outer s, or in no orbital, as between the atoms. At the conduction-band bottom it is so large that the named shells are a poor description. Most metals' empty p shells aren't projected on, so their neighbours' counts and shares take in part of that weight."]}, "run_times": {"this_property": ["Our DFT code, r²SCAN+rVV10 single point with density of states (7 atoms, 7×7×7 k-mesh, 15×15×15 k-mesh for the density of states): 87 s on 16 vCPUs (Intel Xeon)."]}}